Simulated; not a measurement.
{"formula": "YMg5Ag", "space_group": "Cmcm", "property": "electric field gradients and quadrupole couplings", "method": {"name": "r²SCAN", "program": "dft", "known_error": "In our tests on 74 crystals, 83 quadrupole couplings of various elements lay typically 10% from the measured ones, and within 25% four times in five, though small ones can be far off."}, "notes": ["The gradients are for atoms at rest. Vzz is the tensor's principal value of largest size. A coupling is the size of eQVzz/h, for the isotope's tabulated quadrupole moment Q (Stone, IAEA, INDC(NDS)-0833, 2021). A site's number counts its element's sites in the structure's order."], "caution": "Some of these results are doubtful; see the notes after them.", "values": {"sites": {"Y": {"Vzz_1e21_V_per_m2": 4.42, "asymmetry": 0.14}, "Mg1": {"Vzz_1e21_V_per_m2": 0.62, "asymmetry": 0.07, "Vzz_axis": "at 58° to its shortest bond (to Mg)", "isotope": "25Mg", "quadrupole_coupling_size_MHz": 2.98, "highest_NQR_line_MHz": 0.894}, "Mg2": {"Vzz_1e21_V_per_m2": -0.51, "asymmetry": 0.55, "Vzz_axis": "at 21° to its shortest bond (to Ag)", "isotope": "25Mg", "quadrupole_coupling_size_MHz": 2.44, "highest_NQR_line_MHz": 0.695}, "Mg3": {"Vzz_1e21_V_per_m2": -0.73, "asymmetry": 0.66, "Vzz_axis": "along a", "isotope": "25Mg", "quadrupole_coupling_size_MHz": 3.51, "highest_NQR_line_MHz": 0.982}, "Ag": {"Vzz_1e21_V_per_m2": -4.68, "asymmetry": 0.36}}}, "structure": {"cell": {"a": 4.676, "b": 10.315, "c": 13.238}, "sites": [["Y", "4c", 0, 0.13, 0.25], ["Mg", "4a", 0, 0, 0], ["Mg", "8f", 0, 0.2898, 0.5707], ["Mg", "8f", 0, 0.4221, 0.1368], ["Ag", "4c", 0, 0.8405, 0.25]], "relaxed_in": "r²SCAN", "starting_structure": "a guess, made by putting other elements into another crystal's structure, and relaxing or resizing it with learned potentials"}, "ground_state": {"method": "r²SCAN", "program": "dft", "energy_above_hull_meV_per_atom": 1, "magnetic_order": "none"}, "notes_on_the_results": {"notes": ["At Y and Ag, a coarser mesh of k-points may change the gradient by up to a quarter, or by 0.04 × 10²¹ V/m² where it is small."]}, "run_times": {"this_property": ["r²SCAN single point with electric field gradients, 2 runs (14 atoms): 10 s (288 k-points) and 16 s (640 k-points) on 16 vCPUs (AMD EPYC)."]}}